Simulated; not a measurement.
{"compound": "In(C17H30N3)(Me)2", "formula": "C19H36InN3", "g_per_mol": 421.3, "ligands_with_charges_guessed_from_their_bond_lengths": {"C17H30N3": "C1CCC(N=C([N-]C2CCCCC2)N2CCCC2)CC1, bound by 2 N in the start", "Me": "[CH3-], bound by 1 C in the start"}, "crystal": "This packing is hypothetical. The start is the measured structure of Al(C17H30N3)(Me)2 (at 293 K, Li et al., 2010, doi:10.1107/S1600536810046787; COD 2228429), with its Al replaced by In. A real crystal of the compound, if there is one, may pack or join in another way, which would probably make it less volatile. As it's used here, it's in Pbcn and is made of molecules, with 4 C19H36InN3 in a primitive cell.", "method": "Plane-wave PAW DFT in VASP 6.6.1, at 520 eV, without spin–orbit coupling. rev-vdW-DF2 relaxed the crystal, with its cell and in its starting symmetry unless a mode at Γ proved clearly unstable, and the free molecule. r²SCAN-D4, r²SCAN+rVV10 and, in all but the dearest crystals, PBE0-D4 are single points on those structures. The compound is taken to stay this crystal and to evaporate whole: melting, other crystal forms, the loss of a ligand and decomposition weren't calculated, so a value doesn't show that it can be sublimed. Each molecule is in a cube that keeps it over 9 Å from its images, with a dipole correction. The crystal's k-mesh is 2×2×1 for its energies, in a primitive cell of 9.9×10.4×18.6 Å, and repeats over at least 10.5 Å for its relaxation. PBE0's exact exchange is cut off at 7 Å in both phases. No larger or smaller molecule was tried in the vapour. Its vibrations weren't calculated, so it has no vapour pressure, and the crystal's stability is untested.", "known_errors": ["In a check against measurements, rev-vdW-DF2 met our marks for enthalpies and temperatures, but missed our mark for changes between like compounds. They're mostly halides, carbonyls, cyclopentadienyls and β-diketonates, with no amide or alkoxide. Some vibrations, single points and gases' shapes were redone after its first scores.", "On 69 measured crystals the enthalpy's mean error was 13% in rev-vdW-DF2, 13% in r²SCAN-D4, 19% in r²SCAN+rVV10 and 11% in PBE0-D4, with biases of +8%, +3%, +17% and +3%. Part of that is the measurements', as two of one compound differ by 13% on average, in the 39 that have several. In rev-vdW-DF2 the change between 92 like pairs was off by 14 kJ/mol (81% of its mean size), with the right sign in 40 of the 53 changes of 10 kJ/mol or more.", "On 29, the kelvins at which a measured pressure is reached were off by 8%, 12%, 8% and 12%, in that order of methods, and the pressures by a mean 1.0, 1.6, 1.0 and 1.7 powers of ten. For the 16 metal-organics, hypothetical packings included, log10 of the calculated pressure over the measured one averaged +1.2, +1.9, +0.1 and +2.4, and 9 M(acac)3's entropies of sublimation were 12 to 20% too high, which r²SCAN+rVV10's high enthalpies offset.", "Hypothetical packings were off by 24% in 25 enthalpies and 15% in 6 temperatures, in rev-vdW-DF2. The worst temperature, ZrBr4's, was off by -44%.", "A second DFT program, our DFT code, repeated 44 early crystals' static energies on the same structures. It differed by a mean 1.5% in r²SCAN+rVV10, but was always lower in rev-vdW-DF2: by 4 to 7% for compounds with carbon, and by up to 18% for halides.", "In small crystals, 680 eV (six tested) or finer grids (five) moved the static energies by 0.6% at most. Another 3 Å on the least vacuum and the mesh's least repeat (eleven) moved them by up to 0.3%, or 2% in SbI3. A larger cell for the vibrations moved six crystals' entropies by up to 1.6%, and their lowest optical modes by up to 7%, but in 39 whose first cell had forces of over 0.04 eV/Å it moved the entropy by up to 6%, and in 17 of those a low mode by 10 to 58%. ", "For a random 30 early molecules of over 35 atoms, a longer search of the gas's shapes, from another seed, gained at most 0.6 kJ/mol (0.3% of the static energy). "], "spin": {"net_unpaired_electrons": "0", "about": "No other spin of the crystal's own molecule was calculated."}, "sublimation": [{"change": "In(C17H30N3)(Me)2, crystal → In(C17H30N3)(Me)2, gas", "static_energy_kJ_per_mol": {"rev-vdW-DF2": 149.9, "r²SCAN-D4": 131.6, "r²SCAN+rVV10": 154.4, "PBE0-D4": 125.6, "range": "28.8 kJ/mol, 21% of their mean size"}, "enthalpy_at_298_K_kJ_per_mol_guessed_as_2RT_less": {"rev-vdW-DF2": 145.0, "r²SCAN-D4": 126.6, "r²SCAN+rVV10": 149.4, "PBE0-D4": 120.7, "range": "28.7 kJ/mol, 21% of their mean size"}}], "parts_of_the_first_static_energy_kJ_per_mol": {"parting_the_rigid_molecules_in_rev-vdW-DF2": 157.2, "their_relaxing_in_the_gas_in_rev-vdW-DF2": -7.3, "the_D4_term_of_r²SCAN-D4": 92.0, "the_D4_term_of_PBE0-D4": 150.4}, "in_rev-vdW-DF2": {"mean_bonds_Å": {"relaxed_crystal": {"In–N": 2.24, "In–C": 2.19}, "gas": {"In–N": 2.243, "In–C": 2.177}}, "crystal": {"density_g_per_cm3": 1.461, "short_contacts_between_molecules_Å": {"H···H": 2.08, "C···H": 2.8, "N···H": 2.72, "In···C": 4.2}, "space_group": "Pbcn", "hall_symbol": "-P 2n 2ab", "cell_Å_and_degrees": [18.616, 10.403, 9.889, 90.0, 90.0, 90.0], "fractional_sites": "In 0.0000 0.8444 0.7500; N 0.0000 0.4553 0.7500; N 0.9519 0.6586 0.6799; C 0.9630 0.3753 0.6484; C 0.9938 0.2413 0.6736; C 0.7215 0.6770 0.7208; C 0.7599 0.5595 0.7794; C 0.7561 0.7182 0.5873; C 0.8405 0.5840 0.7965; C 0.8367 0.7422 0.6041; C 0.8762 0.6252 0.6629; C 0.9219 0.9354 0.8851; C 0.0000 0.5868 0.7500; H 0.9734 0.4107 0.5452; H 0.9042 0.3744 0.6654; H 0.9575 0.1647 0.6390; H 0.0452 0.2303 0.6192; H 0.6639 0.6562 0.7052; H 0.7245 0.7573 0.7941; H 0.7357 0.5319 0.8772; H 0.7518 0.4768 0.7106; H 0.7298 0.8055 0.5477; H 0.7473 0.6419 0.5109; H 0.8492 0.6618 0.8711; H 0.8675 0.4977 0.8374; H 0.8614 0.7688 0.5064; H 0.8449 0.8248 0.6732; H 0.8693 0.5458 0.5886; H 0.8883 0.8606 0.9319; H 0.8873 0.9993 0.8252; H 0.9476 0.9928 0.9647"}, "gas": {"In(C17H30N3)(Me)2": {"search": "The learned potential OrbMol-v2 relaxed 24 shaken starts, with any groups turned, and no other isomer tried. DFT relaxed the shape that it has in the crystal's start, and the potential's lowest. They ended within 0.3 kJ/mol.", "ligand_atoms_at_bonding_distance": "In has 2 C and 2 N", "dipole_D": 3.77, "structure_Å": "In -0.089 1.314 1.302; N 0.106 -1.563 -1.548; N 1.021 0.318 -0.374; N -1.012 -0.440 0.252; C 1.359 -2.090 -2.105; C -1.066 -2.208 -2.152; C 0.906 -3.346 -2.852; C -0.479 -2.932 -3.366; C 2.839 3.153 -3.066; C -2.834 -3.231 2.989; C 2.006 2.023 -3.678; C 3.625 2.659 -1.847; C -1.886 -3.792 1.925; C -3.665 -2.072 2.429; C 1.082 1.388 -2.633; C 2.696 2.018 -0.813; C -0.994 -2.691 1.342; C -2.767 -0.981 1.840; C 1.872 0.874 -1.417; C -1.827 -1.535 0.762; C -0.982 3.181 0.624; C 0.717 0.713 3.233; C 0.040 -0.586 -0.581; H 2.086 -2.285 -1.300; H 1.823 -1.382 -2.817; H -1.831 -1.456 -2.405; H -1.528 -2.946 -1.469; H 1.605 -3.631 -3.651; H 0.811 -4.196 -2.155; H -1.101 -3.778 -3.688; H -0.374 -2.236 -4.215; H 3.524 3.578 -3.819; H 2.163 3.971 -2.753; H -3.494 -4.025 3.376; H -2.238 -2.866 3.847; H 1.416 2.396 -4.531; H 2.688 1.249 -4.082; H 4.188 3.489 -1.389; H 4.375 1.915 -2.175; H -1.266 -4.600 2.348; H -2.484 -4.247 1.112; H -4.313 -1.647 3.213; H -4.338 -2.456 1.639; H 0.350 2.136 -2.274; H 0.498 0.564 -3.080; H 3.267 1.634 0.050; H 1.996 2.784 -0.424; H -0.341 -2.277 2.134; H -0.326 -3.103 0.566; H -3.367 -0.162 1.408; H -2.149 -0.540 2.647; H 2.607 0.123 -1.777; H -2.482 -1.951 -0.033; H -1.360 3.044 -0.398; H -0.240 3.993 0.627; H -1.817 3.473 1.277; H 1.172 -0.282 3.133; H -0.077 0.671 3.992; H 1.483 1.423 3.573"}}}, "doubts": ["In is larger than Al, and has few and small ligands here, so the real compound may well form bridges, and be far less volatile."], "run_times": ["r²SCAN single point on a molecule, to choose its spin, in VASP (59 atoms): 62 s on 16 vCPUs (AMD EPYC).", "rev-vdW-DF2 relaxation of a crystal and its cell in VASP (236 atoms): 1,222 s on 32 vCPUs (Intel Xeon).", "single points on a crystal, up to r²SCAN+rVV10, in VASP (236 atoms): 784 s on 32 vCPUs (AMD EPYC).", "single points on a crystal, up to PBE0, in VASP (236 atoms): 3,874 s on 32 vCPUs (AMD EPYC).", "rev-vdW-DF2 single point on a molecule in its crystal's shape, in VASP (59 atoms): 207 s on 16 vCPUs (Intel Xeon).", "a search of a molecule's shapes, with the learned potential OrbMol-v2 (59 atoms): 103 s on 8 vCPUs (Intel Xeon).", "rev-vdW-DF2 relaxation of a molecule in VASP, 2 runs (59 atoms): 638 to 991 s each on 16 vCPUs (AMD EPYC).", "single points on a molecule, up to r²SCAN+rVV10, in VASP (59 atoms): 568 s on 16 vCPUs (AMD EPYC).", "single points on a molecule, up to PBE0, in VASP (59 atoms): 862 s on 16 vCPUs (Intel Xeon)."]}